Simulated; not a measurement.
{"formula": "Rb2NiBr2Cl2", "space_group": "Cmmm", "property": "magnetic ground state among collinear orders", "method": {"name": "r²SCAN+U+rVV10 (U = 2.4 eV on Ni)", "program": "dft", "known_error": "On oxides and halides with a U in our tests, it told rightly whether a magnet has a net moment or is an antiferromagnet in 158 of 184, missed measured ordered moments by 0.3 μB on average, and gave an order to 10 of 11 that really have none. Its competing phases and elements may have used any of our builds. Put on one zero, their energies agreed within 0.13 meV per atom in nine of ten, but about one magnetic run in fifty ended in another state."}, "notes": ["The moments are spins alone, and a site's is that within a sphere whose radius is about 0.4 of its atom's shortest bond.", "In our tests on five chlorides and bromides, the gap in r²SCAN with a U was up to 1.5 eV too narrow."], "caution": "Some of these results are doubtful; see the notes after them.", "structure": {"cell": {"a": 9.976, "b": 11.123, "c": 4.267}, "sites": [["Rb", "4e", 0.25, 0.25, 0], ["Ni", "2c", 0.5, 0, 0.5], ["Br", "4h", 0.2541, 0, 0.5], ["Cl", "4j", 0, 0.2919, 0.5]], "relaxed_in": "r²SCAN+U+rVV10 (U = 2.4 eV on Ni)", "starting_structure": "a calculated one, made by putting other elements into a structure from the Materials Project or the Crystallography Open Database and relaxing it with the learned potential PET-OMat"}, "values": {"magnetic_order": "antiferromagnetic", "kind_of_order_is_decided_in_this_method": true, "net_moment_μB_per_formula_unit": 0.0, "site_moments_μB": {"Ni": [1.65, -1.65], "Br": [0.07, -0.07], "Cl": [0.05, -0.05]}, "list_of_orders": [{"order": "the ground state's order (spins opposed in all of the Ni–Ni pairs at 4.27 Å and all at 7.47 Å)", "energy_meV_per_magnetic_atom": -3.1}, {"order": "spins opposed in none of the Ni–Ni pairs at 4.27 Å and all at 7.47 Å", "energy_meV_per_magnetic_atom": -2.5}, {"order": "spins opposed in all of the Ni–Ni pairs at 4.27 Å and half at 7.47 Å", "energy_meV_per_magnetic_atom": -2.0}, {"order": "spins opposed in none of the Ni–Ni pairs at 4.27 Å and half at 7.47 Å", "energy_meV_per_magnetic_atom": -1.4}, {"order": "parallel spins", "energy_meV_per_magnetic_atom": 0}]}, "ground_state": {"method": "r²SCAN+U+rVV10", "program": "dft", "energy_above_hull_meV_per_atom": 147}, "notes_on_the_results": {"notes": ["By their coarse meshes of k-points, the list's energies can be several meV off.", "Spins are opposed in all of the Ni–Ni pairs at 4.27 Å.", "This is the lowest state found from 11 collinear starts. The list's distances and energies, per Ni, are from rougher runs with fewer k-points, on one structure close to the final one. With the two compared states relaxed and with the full k-points, this state lies 3.1 meV per Ni below parallel spins. The list leaves out further states, from −0.6 up.", "The electrons with a U may settle in several states, and this is the lowest that a search found in this cell."]}}